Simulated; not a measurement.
{"formula": "YRhInAl4", "space_group": "P4/mmm", "property": "plasma frequency and Fermi velocity", "method": {"name": "r²SCAN", "program": "The DFT code and BoltzTraP2 26.3.1", "known_error": "In our tests on 28 metals, its plasma frequencies missed the measured ones by 13% in the median and were mostly too high, most of all in the magnets Fe and FeSn, at 1.7 and 2.6 times the measured."}, "notes": ["BoltzTraP2 interpolated the bands from 160 irreducible k-points. The sums over the Fermi surface are at 300 K, without spin–orbit coupling. The plasma frequency is Drude's, unscreened. All electrons are taken to have one mean free path λ, which isn't calculated. Correlations that make electrons heavier are left out."], "structure": {"cell": {"a": 4.346, "c": 6.979}, "sites": [["Y", "1a", 0, 0, 0], ["Rh", "1b", 0, 0, 0.5], ["In", "1c", 0.5, 0.5, 0], ["Al", "4i", 0, 0.5, 0.3109]], "relaxed_in": "r²SCAN", "starting_structure": "a calculated one from the Open Quantum Materials Database"}, "values": {"plasma_frequency_eV": 4.71, "rms_fermi_velocity_1e5_m_per_s": 8.04, "resistivity_times_mean_free_path_1e-16_ohm_m2": 18.6, "lowest_plasma_frequency_eV": 3.38, "highest_plasma_frequency_eV": 5.25, "resistivity_times_mean_free_path_along_best_axis_1e-16_ohm_m2": 15.2, "resistivity_times_mean_free_path_along_worst_axis_1e-16_ohm_m2": 33.8}, "ground_state": {"method": "r²SCAN", "program": "dft", "energy_above_hull_meV_per_atom": 51, "magnetic_order": "none"}, "notes_on_the_results": {"notes": ["The plasma frequency is 5.25 eV in the ab plane and 3.38 along c, with a root mean square of 4.71. On their own k-mesh, these sums have 0.25 states per eV and atom at the Fermi level.", "The resistivity times λ is 15.2 × 10⁻¹⁶ Ω m² in the ab plane and 33.8 along c, with a harmonic mean of 18.6."]}, "run_times": {"this_property": ["r²SCAN single point with band energies, 2 runs (7 atoms, 384 k-points): 12 s (bands at 72 k-points) and 15 s (bands at 160 k-points) on 4 vCPUs (Intel Xeon).", "r²SCAN single point with band energies (7 atoms, 384 k-points, bands at 320 k-points): 9 s on 16 vCPUs (Intel Xeon).", "BoltzTraP2, band interpolation and Boltzmann transport, 2 runs (7 atoms, 4 bands): 5 s (72 irreducible k-points) and 5 s (160 irreducible k-points) on 4 vCPUs (AMD EPYC).", "Together these used 4.9 vCPU-minutes."]}}